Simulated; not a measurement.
{"formula": "CaFe2Sb2(PO4)6", "space_group": "R-3", "property": "surface energy and band edges", "of": {"face": "(0 1 -1 2)", "terminations": ["CaO (out of CaO2), with O at 0.15 Å beneath it as cut", "O (out of CaO2), with O at 0.17 Å beneath it as cut"]}, "method": {"name": "r²SCAN+U (U = 2.5 eV on Fe) on a slab", "program": "dft"}, "notes": ["The cut shares one plane's atoms unevenly between the two sides, and a face that ends in a whole plane can have very different values.", "The cut breaks 4.1 Ca–O (2.43 Å), 2.7 Fe–O (2.07 Å) and 2.7 Sb–O (1.95 Å) bonds per nm², besides 4.1 Ca–O (3.25 Å) contacts, for the two new faces together.", "The slab's two sides differ, so its energy and stress are their means, and any pair of numbers is in the order of the terminations.", "With a U, the d or f electrons at a face may have several states, and no other was sought.", "The slab is bare and stoichiometric. A learned potential (PET-OMat) chose its cut.", "The values leave out spin–orbit coupling.", "The remaining notes are on the crystal's structure and ground state.", "In our tests on oxides, the gap in r²SCAN with a U missed measured ones by 0.5 eV on average, and was about as often too wide as too narrow.", "r²SCAN+U can choose the wrong magnetic order, or give one to a crystal that really has none."], "caution": "Some of these results are doubtful; see the notes after them.", "values": {"mean_surface_energy_J_per_m2": null, "ionisation_energy_eV": null, "electron_affinity_eV": null}, "structure": {"cell": {"a": 8.283, "c": 22.412}, "sites": [["Ca", "3a", 0, 0, 0], ["Fe", "6c", 0, 0, 0.147], ["Sb", "6c", 0, 0, 0.351], ["P", "18f", 0.0028, 0.2924, 0.7498], ["O", "18f", 0.0087, 0.8055, 0.1928], ["O", "18f", 0.0337, 0.1985, 0.0843], ["O", "18f", 0.0828, 0.2255, 0.6978], ["O", "18f", 0.0873, 0.2219, 0.4008]], "relaxed_in": "r²SCAN+U (U = 2.5 eV on Fe)", "starting_structure": "a calculated one from the Materials Project", "slab": {"atoms": 105, "thickness_A": 18.1, "surface_cell": {"a": 8.28, "b": 8.87, "gamma": 90.0}}}, "ground_state": {"method": "r²SCAN+U", "program": "dft", "energy_above_hull_meV_per_atom": 0, "magnetic_order": "antiferromagnetic"}, "notes_on_the_results": {"notes": ["As cut, the slab has an electric field inside, from a polar cut or from charge that passes between its sides, and it wasn't relaxed. Another termination of this face needn't have one. Such a field tilts a slab's levels, and makes its energy depend on its thickness. So its figures are unreliable, and none is given as a value."], "on_the_method": {"known_error": "None applies, since it gives no value."}}, "run_times": {"this_property": ["The learned potential PET-OMat, first guess at the structure, which DFT may not use (35 atoms): 20 s on 4 vCPUs (AMD EPYC).", "The learned potential PET-OMat, screening and relaxations of candidate slabs, 6 runs: from 7 s (at most 96 atoms) to 22 min (at most 200 atoms, 12 faces) on 16 vCPUs (AMD EPYC), summing to 43 min.", "r²SCAN+U relaxation in a fixed cell, 6 runs (spin-polarised, cell with vacuum): from 73 s (70 atoms, 4 k-points, 10 steps) to 16 min (175 atoms, 6 k-points, 11 steps) on 16 vCPUs, summing to 35 min.", "r²SCAN+U single point, 3 runs (spin-polarised): from 1.8 min (70 atoms, 9 k-points, cell with vacuum) to 2.8 min (35 atoms, 96 k-points) on 4 vCPUs, summing to 6.8 min.", "r²SCAN+U single point, 15 runs (spin-polarised): from 34 s (70 atoms, 4 k-points, cell with vacuum) to 27 min (105 atoms, 49 k-points, cell with vacuum) on 16 vCPUs, summing to 78 min.", "r²SCAN+U single point with band energies, 3 runs (spin-polarised, cell with vacuum): from 2.4 min (105 atoms, 9 k-points, bands at 8 k-points) to 27 min (175 atoms, 12 k-points, bands at 17 k-points) on 16 vCPUs (Intel Xeon), summing to 39 min.", "r²SCAN+U single point with band energies (35 atoms, 16 k-points, bands at 1 k-point, spin-polarised): 51 s on 4 vCPUs (Intel Xeon).", "HSE06 single point with band energies (35 atoms, 16 k-points, bands at 1 k-point, spin-polarised): 1.8 min on 16 vCPUs (Intel Xeon).", "HSE06 single point, 3 runs (4 k-points, spin-polarised, cell with vacuum): from 3.8 min (70 atoms) to 12 min (105 atoms) on 16 vCPUs (Intel Xeon), summing to 22 min.", "Together these used 59 vCPU-hours.", "These runs were for 4 cuts of its faces together."]}}